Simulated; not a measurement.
{"formula": "MnRhAu2", "space_group": "I-4m2", "property": "magnetic ground state among collinear orders", "method": {"name": "r²SCAN", "program": "dft", "known_error": "On metals of V to Ni other than oxides and halides in our tests, it told rightly whether a magnet has a net moment or is an antiferromagnet in 82 of 96, made strong magnets' net moments 14% too large on average, and gave moments to 13 of 22 that have no magnetic order. Its competing phases and elements may have used any of our builds. Put on one zero, their energies agreed within 0.13 meV per atom in nine of ten, but about one magnetic run in fifty ended in another state."}, "notes": ["The moments are spins alone, and a site's is that within a sphere whose radius is about 0.4 of its atom's shortest bond.", "A label such as Au1 counts that element's sites, in the structure's order.", "The values with spin–orbit coupling rest on a further run, with no atom moved and the spins started along c. All the others leave it out.", "Plain r²SCAN's moments in the antiferromagnetic metals that we tested were about right where the measured ones are large, but 1 to 2 μB too high where those are about 2 μB or less. Plain r²SCAN also gives moments, small or large, to many metals that have no magnetic order."], "caution": "Some of these results are doubtful; see the notes after them.", "values": {"magnetic_order": "antiferromagnetic", "kind_of_order_is_decided_in_this_method": true, "net_moment_μB_per_formula_unit": 0.0, "site_moments_μB": {"Mn": [4.17, -4.17], "Au1": [0.06, -0.06]}, "with_spin_orbit": {"sizes_of_spin_moments_μB": {"Mn": 4.16}}, "without_it_on_the_same_k_points": {"sizes_of_spin_moments_μB": {"Mn": 4.17}}, "list_of_orders": [{"order": "the ground state's order (spins opposed in none of the Mn–Mn pairs at 4.01 Å and all at 4.85 Å)", "energy_meV_per_magnetic_atom": -57}, {"order": "spins opposed in half of the Mn–Mn pairs at 4.01 Å and half at 4.85 Å", "energy_meV_per_magnetic_atom": -37}, {"order": "parallel spins", "energy_meV_per_magnetic_atom": 0}, {"order": "spins opposed in all of the Mn–Mn pairs at 4.01 Å and half at 4.85 Å", "energy_meV_per_magnetic_atom": 9.0}]}, "structure": {"cell": {"a": 3.993, "c": 7.928}, "sites": [["Mn", "2a", 0, 0, 0], ["Rh", "2c", 0, 0.5, 0.25], ["Au", "2b", 0, 0, 0.5], ["Au", "2d", 0, 0.5, 0.75]], "relaxed_in": "r²SCAN", "starting_structure": "a calculated one from the Alexandria database"}, "ground_state": {"method": "r²SCAN", "program": "dft", "energy_above_hull_meV_per_atom": 43}, "notes_on_the_results": {"notes": ["By their coarse meshes of k-points, the list's energies can be several meV off.", "Spins are parallel out to 3.99 Å, and opposed in all of the Mn–Mn pairs at 4.87 Å and in none at 5.65 Å. The spins form alternating (001) layers, 4.0 Å apart.", "This is the lowest state found from four collinear starts. The list's distances and energies, per Mn, are from rougher runs with fewer k-points, on the structure relaxed from parallel spins. With the two compared states relaxed and with the full k-points, this state lies 56 meV per Mn below parallel spins."]}}